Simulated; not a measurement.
{"step": "H in the N vacancy → the vacancy + H on a nearby anion, in a cell of charge +2", "site": "a vacancy of N", "place": "1.0 Å into the Al₀.₅Ga₀.₅N from interface 1, the Ga face, (0001), of GaN under Al₀.₅Ga₀.₅N", "stack": "Al₀.₅Ga₀.₅N on GaN(0001)", "model": "The clean cell has 320 atoms and is 12.7 × 11.0 Å in the plane. It repeats 13 Å of GaN and 13 Å of Al₀.₅Ga₀.₅N, with no vacuum. The cell is a coherent (0001) superlattice of 13 Å of GaN and 13 Å of Al₀.₅Ga₀.₅N, with GaN's r²SCAN lattice constant in the plane (a = 3.184 Å). The Al₀.₅Ga₀.₅N is stretched by 1.3%. An alloy is ordered, so that each site's four neighbours have their sublattice's mean composition, and its band edges differ somewhat from a random one's. The stack has no carriers to screen its interfaces' polarisation charges, so each layer has a field, and there is no electron gas. It was built from the ideal lattices, and r²SCAN relaxed its atoms and its period.", "method": "Plane-wave PAW DFT in our DFT code, with waves that fade out about a cutoff of 510 eV and end at 561, the one k-point (¼, ¼, ¼) and 0.01 eV of Gaussian smearing. A model of springs sketched routes for this step, with its possible partners and the sides from which they meet. A learned potential followed those, and proposed 4 routes. The meta-GGA r²SCAN took a single point at each one's top, and relaxed the ends of each, with all atoms free in a fixed lattice. It ran a climbing-image nudged elastic band of five inner images on 3 of them, and the one with about the lowest top is given, with a preference for the named bonds and for low ends. The screened hybrid HSE06 then relaxed that route's ends and band again. The values in the double range-separated hybrid HISS are single points on HSE06's structures. A charge's periodic images are removed by this study's own solution of Komsa and Pasquarello's model for layered dielectrics. A band edge is the bulk's in the same functional, lined up by the potential in its layer. Every functional's start, top and end were solved with a search for lower electronic states. This is one step at one site of one model, and another mechanism can be lower. The energies have no vibrations, tunnelling or temperature.", "known_errors": "Against 10 measured activation energies of H₂'s reaction with dangling bonds and of the H's loss, with zero-point terms, HSE06 was 0.35 eV off on average (16% of their size). That missed our marks, but beat predicting no change between like cases. The others' mean misses were: HISS 0.36 eV (17%), r²SCAN 0.39 eV (18%). At the Si and Ge of a channel, its barriers counted from H₂ in the gas were on average 0.33 eV too low (21%), and its energies to free an H atom 0.48 eV too high (18%). Some of the measured barriers count from H₂ dissolved in the oxide, which could move that first error by 0.1 eV (6%) either way. Those are all in Si, SiGe, SiC or SiO₂, and no other material's, passivant's or step's energy was checked. In 162 cases drawn at random, a wider search from another seed found a top over 0.1 eV lower in r²SCAN for 11, by up to 1.05 eV (65% of its barrier). In 124 cases, VASP's r²SCAN barrier on the same structures differed by 0.01 eV on average (0.9%).", "notes": ["In r²SCAN another route's end, with the products placed otherwise, lies 0.39 eV under this one's, so the barrier from there is that much higher."], "conventions": "The reaction energy is the end's less the start's. Each is this route's own local minimum, with the reactants or the products side by side, and their lowest form can lie well under it. Atoms keep their numbers in the clean stack, but for added ones and the site's own H, which follow those, and z runs across the layers. Each near atom is given in one periodic image, so a bond may cross the cell's edge. An IAO charge is an atom's charge in our DFT code's intrinsic atomic orbitals. This thin cell's gap is wider than the bulk's, so it can hold a carrier on atoms that it would leave in a thick layer.", "bonds_in_HSE06": {"broken": ["N173–Ga186"], "formed": ["N173–H321"]}, "barrier_eV": {"HSE06": 2.35, "HISS": 2.63, "r²SCAN": 2.31}, "reverse_barrier_eV": {"HSE06": 0.84, "HISS": 0.96, "r²SCAN": 0.71}, "reaction_energy_eV": {"HSE06": 1.51, "HISS": 1.67, "r²SCAN": 1.59}, "agreement_of_the_functionals": {"spread_of_the_barrier": "0.32 eV, or 14% of HSE06's barrier", "all_give_the_reaction_energy_one_sign": true}, "paths": {"HSE06": {"distance_along_it_angstrom": [0.0, 0.46, 0.87, 1.36, 1.82, 2.19, 2.63], "uncorrected_energy_eV": [0.0, 0.08, 0.41, 1.36, 2.34, 1.7, 1.5], "lengths_angstrom": {"N173–Ga186": [2.0, 1.98, 1.96, 1.98, 2.22, 2.43, 2.47], "N173–H321": [3.1, 2.82, 2.51, 2.02, 1.47, 1.07, 1.04], "Al177–H321": [2.05, 1.94, 1.87, 1.79, 1.77, 1.85, 2.07]}}, "r²SCAN": {"distance_along_it_angstrom": [0.0, 0.46, 0.92, 1.36, 1.82, 2.2, 2.6], "uncorrected_energy_eV": [0.0, 0.07, 0.47, 1.37, 2.3, 1.73, 1.58], "lengths_angstrom": {"N173–Ga186": [2.0, 1.98, 1.96, 2.0, 2.22, 2.43, 2.46], "N173–H321": [3.11, 2.82, 2.46, 2.01, 1.46, 1.07, 1.04], "Al177–H321": [2.05, 1.93, 1.85, 1.78, 1.76, 1.87, 2.06]}}}, "hydrogen's_vibrations_in_r²SCAN": {"moving_atoms_with_all_others_held": ["H321"], "harmonic_modes_per_cm": {"start": [654, 700, 762], "top": ["1327i", 810, 1456], "end": [849, 873, 3019]}, "zero_point_energy_to_add_eV": {"barrier": {"H": 0.009, "D": 0.007}, "reverse_barrier": {"H": -0.153, "D": -0.109}, "reaction_energy": {"H": 0.163, "D": 0.115}}}, "rates": {"about": "Estimates as (kT/h) exp(−barrier/kT), with any zero-point term above, and with no entropy or tunnelling. They are for atoms that already lie as at that end, so the supply of a reactant isn't in them. A barrier under 0.15 eV has none, nor has a path with no top between its ends, or an end that is held or that lies over a dip. The isotope ratio is from the harmonic partition functions of the modes above. An error of 0.1 eV is a factor of 18 at 125 °C, and of 6 at 400 °C.", "forward at 125 °C": {"log10_per_second": {"HSE06": -16.9, "HISS": -20.5, "r²SCAN": -16.4}, "spread_in_decades": 4.1, "rate_over_that_with_D_for_every_moving_H": 1.1}, "forward at 400 °C": {"log10_per_second": {"HSE06": -4.5, "HISS": -6.6, "r²SCAN": -4.2}, "spread_in_decades": 2.4, "rate_over_that_with_D_for_every_moving_H": 1.3}, "reverse at 125 °C": {"log10_per_second": {"HSE06": 4.2, "HISS": 2.7, "r²SCAN": 5.9}, "spread_in_decades": 3.2, "rate_over_that_with_D_for_every_moving_H": 3.9}, "reverse at 400 °C": {"log10_per_second": {"HSE06": 8.0, "HISS": 7.1, "r²SCAN": 9.0}, "spread_in_decades": 1.9, "rate_over_that_with_D_for_every_moving_H": 2.3}}, "electrons_in_HSE06": {"gap of GaN, eV": 3.21, "start": {"iao_charges": {"H321": -0.19, "Al177": 1.05, "Ga149": 0.86, "Ga185": 0.83, "Ga191": 0.83, "N173": -0.96}, "localised orbitals over the valence edge of GaN": [{"eV": 3.37, "spin": "both", "filling": 0.0, "largest_shares": {"H321": 0.18, "Ga191": 0.16, "Ga185": 0.1, "N163": 0.05}}]}, "top": {"iao_charges": {"H321": 0.15, "Al177": 1.0, "Ga149": 0.72, "Ga185": 0.8, "Ga191": 0.67, "N173": -0.92}, "localised orbitals over the valence edge of GaN": [{"eV": -0.55, "spin": "both", "filling": 1.0, "largest_shares": {"H321": 0.09, "N173": 0.07, "Ga191": 0.05, "Ga149": 0.04}}, {"eV": 2.41, "spin": "both", "filling": 0.0, "largest_shares": {"Ga185": 0.23, "H321": 0.16, "N173": 0.09, "Ga186": 0.06}}]}, "end": {"iao_charges": {"H321": 0.29, "Al177": 0.98, "Ga149": 0.69, "Ga185": 0.65, "Ga191": 0.67, "N173": -0.93}, "localised orbitals over the valence edge of GaN": [{"eV": 3.2, "spin": "both", "filling": 0.0, "largest_shares": {"Ga185": 0.18, "Ga191": 0.08, "H321": 0.08, "Ga149": 0.07}}]}}, "ends_in_HSE06": {"start": [{"atom": "H321", "bonds_angstrom": {}}, {"atom": "Al177", "bonds_angstrom": {"N193": 1.843, "N173": 1.856, "N169": 1.857}, "bond_angles_degrees": [113.1, 113.2, 118.3]}, {"atom": "Ga149", "bonds_angstrom": {"N129": 1.875, "N137": 1.875, "N143": 1.875}, "bond_angles_degrees": [117.8, 118.0, 118.1]}, {"atom": "Ga185", "bonds_angstrom": {"N201": 1.895, "N161": 1.896, "N174": 1.904}, "bond_angles_degrees": [113.3, 114.2, 117.6]}, {"atom": "Ga191", "bonds_angstrom": {"N163": 1.895, "N207": 1.896, "N172": 1.905}, "bond_angles_degrees": [113.4, 114.2, 117.4]}, {"atom": "N173", "bonds_angstrom": {"Al177": 1.856, "Al183": 1.918, "Ga157": 1.975, "Ga186": 2.001}, "bond_angles_degrees": [104.7, 106.3, 108.5, 109.6, 111.5, 115.8]}], "end": [{"atom": "H321", "bonds_angstrom": {"N173": 1.039}}, {"atom": "Al177", "bonds_angstrom": {"N193": 1.832, "N169": 1.841, "N173": 1.914}, "bond_angles_degrees": [111.0, 116.0, 117.1]}, {"atom": "Ga149", "bonds_angstrom": {"N137": 1.908, "N143": 1.917, "N129": 1.928}, "bond_angles_degrees": [111.7, 111.8, 112.8]}, {"atom": "Ga185", "bonds_angstrom": {"N201": 1.944, "N161": 1.945, "N174": 1.952}, "bond_angles_degrees": [108.0, 109.2, 112.2]}, {"atom": "Ga191", "bonds_angstrom": {"N207": 1.931, "N172": 1.933, "N163": 1.952}, "bond_angles_degrees": [108.5, 111.3, 113.1]}, {"atom": "N173", "bonds_angstrom": {"H321": 1.039, "Al177": 1.914, "Al183": 1.979, "Ga157": 2.068}, "bond_angles_degrees": [77.2, 79.8, 83.4, 113.5, 115.9, 122.0]}]}, "near_atoms_in_HSE06_angstrom": {"start": {"H321": [-1.52, 0.42, 0.31], "N173": [1.59, 0.37, 0.23], "Al177": [0.19, 1.41, 0.88], "Ga191": [-1.56, -1.65, 0.9], "Al183": [1.63, -1.45, 0.83], "N163": [0.06, -2.33, 0.2], "Ga149": [-1.56, 0.39, -2.1], "Ga157": [1.64, 0.38, -1.75], "N129": [0.04, 1.32, -2.37], "Ga147": [0.05, -2.37, -1.76], "N193": [-0.01, 1.29, 2.71], "N169": [0.0, 3.14, 0.23], "N135": [1.62, -1.44, -2.38], "N207": [-1.53, -1.42, 2.78], "N199": [1.59, -1.46, 2.71], "Ga153": [0.03, 3.17, -1.75], "Ga186": [3.24, 1.32, 0.84], "Al213": [-1.55, 0.4, 3.37], "Ga185": [-3.33, 1.42, 0.9], "Ga221": [1.63, 0.38, 3.38], "N201": [-3.12, 1.33, 2.78], "N161": [-3.12, 3.17, 0.2], "Al181": [-1.56, 4.08, 0.83], "Ga190": [1.65, 4.09, 0.84], "Ga217": [0.02, 3.17, 3.38]}, "top, those over 0.1 Å from the start": {"H321": [0.0, 0.0, 0.0], "N173": [1.42, 0.31, 0.19], "Al177": [0.14, 1.49, 0.93], "Ga191": [-1.53, -1.51, 0.83], "Ga149": [-1.53, 0.37, -1.86]}, "end, those over 0.1 Å from the start": {"H321": [0.52, -0.25, -0.18], "N173": [1.36, 0.27, 0.16], "Al177": [0.05, 1.45, 0.9], "Ga191": [-1.59, -1.49, 0.85], "Al183": [1.65, -1.55, 0.88], "Ga149": [-1.59, 0.4, -1.81], "Ga157": [1.64, 0.41, -1.88], "Ga186": [3.42, 1.42, 0.89], "Ga185": [-3.16, 1.31, 0.82]}}, "other_routes_in_r²SCAN": ["Its top lies 0.01 eV over the given one's.", "Its top lies 0.04 eV over the given one's."], "run_times": ["r²SCAN relaxation in our DFT code (320 atoms): 85 s on 16 vCPUs (AMD EPYC).", "r²SCAN single point with a search for lower states in our DFT code, 4 runs (320 atoms): 108 to 188 s each on 32 vCPUs (AMD EPYC).", "sketches of the reaction's routes from a model of springs: 5 s on 2 vCPUs (AMD EPYC).", "searches for saddles and their ends with a learned potential, and not DFT (320 atoms): 54 s on one shared H100.", "r²SCAN single point in our DFT code, 4 runs (320 atoms): 146 to 205 s each on 16 vCPUs (Intel Xeon, Intel Xeon Platinum 8488C).", "r²SCAN relaxation of a reaction's end in our DFT code, 8 runs (320 atoms): 123 to 472 s each on 16 vCPUs (AMD EPYC, AMD EPYC 9755, Intel Xeon).", "r²SCAN elastic band in our DFT code, 3 runs (320 atoms): 733 to 1,856 s each on 32 vCPUs (AMD EPYC 9755, Intel Xeon).", "HSE06 relaxation in our DFT code (320 atoms): 271 s on 32 vCPUs (AMD EPYC).", "HSE06 single point with a search for lower states in our DFT code (320 atoms): 49 s on one H200.", "HSE06 relaxation of a reaction's end in our DFT code, 2 runs (320 atoms): 224 to 264 s each on 32 vCPUs (AMD EPYC).", "HSE06 elastic band in our DFT code (320 atoms): 106 s on one H100.", "HSE06 single point with a search for lower states in our DFT code, 3 runs (320 atoms): 50 to 53 s each on one H100.", "HISS single point with a search for lower states in our DFT code, 3 runs (320 atoms): 61 to 69 s each on one H100.", "HISS single point with a search for lower states in our DFT code (320 atoms): 75 s on one H200.", "r²SCAN displacements of hydrogen in our DFT code, 3 runs (320 atoms): 348 to 592 s each on 16 vCPUs (AMD EPYC, Intel Xeon)."]}